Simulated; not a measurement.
{"formula": "Sc2FeAu", "space_group": "P4/mmm", "property": "electric field gradients and quadrupole couplings", "method": {"name": "r²SCAN", "program": "dft", "known_error": "These runs use the DFT code's usual PAW data, as the ground state did."}, "notes": ["The gradients are for atoms at rest. Vzz is the tensor's principal value of largest size. A coupling is the size of eQVzz/h, for the isotope's tabulated quadrupole moment Q (Stone, IAEA, INDC(NDS)-0833, 2021).", "Spin–orbit coupling is left out, which can move the gradients at and beside Au. In our tests it moved some heavy elements' by next to nothing, and Bi's in Bi₂Se₃ by over half.", "The gradients are those of the magnetic state, whose order, uneven filling of the orbitals or slight distortion can give a site a gradient or an asymmetry that the structure's symmetry forbids. Where it makes a site's atoms differ, the largest is given. An NQR line leaves out the hyperfine field of that order, which would split it.", "The remaining notes are on the crystal's structure and ground state.", "r²SCAN puts the magnetic metals Cr, Fe and Co too low in energy beside many of their compounds, so one that has been made can seem unstable, most of all where that element is among its competing phases.", "r²SCAN can give a metal moments that are too large, or that the real one lacks, and can choose the wrong order."], "caution": "Some of these results are doubtful; see the notes after them.", "values": {"sites": {"Sc": {"Vzz_1e21_V_per_m2": 0.7, "asymmetry": 0.0, "isotope": "45Sc", "quadrupole_coupling_size_MHz": 3.73, "highest_NQR_line_MHz": 0.8}, "Fe": {"Vzz_1e21_V_per_m2": 0.43, "asymmetry": 0.0}, "Au": {"Vzz_1e21_V_per_m2": -18.2, "asymmetry": 0.0, "Vzz_axis": "along c", "isotope": "197Au", "quadrupole_coupling_size_MHz": 241, "highest_NQR_line_MHz": 120}}}, "structure": {"cell": {"a": 3.284, "c": 6.607}, "sites": [["Sc", "2g", 0, 0, 0.2329], ["Fe", "1c", 0.5, 0.5, 0], ["Au", "1d", 0.5, 0.5, 0.5]], "relaxed_in": "r²SCAN", "starting_structure": "a calculated one from the Alexandria database"}, "ground_state": {"method": "r²SCAN", "program": "dft", "energy_above_hull_meV_per_atom": 126, "magnetic_order": "ferromagnetic"}, "notes_on_the_results": {"notes": ["By Löwdin's projections in the DFT code, Au's d orbitals hold 9.61 electrons, and dxy + dx²−y² − (dxz + dyz)/2 − dz² is +0.03, with z along the axis of Vzz. These counts move charge from anions to cations, so they compare only between sites with like neighbours, and to about 0.03 electron. A positive imbalance makes Vzz more positive, but uneven p orbitals, which aren't counted, often outweigh it.", "The gradient at Au is less sure than the known error says. Those of linear gold(I) were 11 to 38% too small, and those of square-planar gold(III) up to 1.9 mm/s off, most of all where the measured one is near zero.", "At Sc and Fe, a coarser mesh of k-points may change the gradient by up to a quarter, or by 0.04 × 10²¹ V/m² where it is small."]}, "run_times": {"this_property": ["r²SCAN single point with electric field gradients (4 atoms, 13,824 k-points, spin-polarised): 1.7 min on 16 vCPUs (Intel Xeon).", "r²SCAN single point with electric field gradients on a coarser k-mesh as a check (4 atoms, 5,408 k-points, spin-polarised): 1.9 min on 4 vCPUs (Intel Xeon).", "r²SCAN single point (4 atoms, 3,136 k-points, spin-polarised): 2.1 min on 4 vCPUs (AMD EPYC).", "Together these used 43 vCPU-minutes."]}}